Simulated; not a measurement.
{"formula": "RbPbAsCl6", "space_group": "P312", "property": "band gap", "method": {"name": "HSE06, without phonons or spin–orbit coupling, but for the values that name the coupling", "program": "dft", "known_error": "In our tests on ten halides of Tl or Pb, HSE06 without spin–orbit coupling missed the measured gap by 0.3 eV on average, either way."}, "notes": ["The change that spin–orbit coupling makes to the gap is from HSE06 made self-consistent with it.", "In our tests on five halides of Tl or Pb, HSE06's gap with the coupling was 0.4 to 1.0 eV narrower than the measured one."], "structure": {"cell": {"a": 7.077, "c": 6.743}, "sites": [["Rb", "1a", 0, 0, 0], ["Pb", "1d", "1/3", "2/3", 0.5], ["As", "1f", "2/3", "1/3", 0.5], ["Cl", "6l", 0.3894, 0.0402, 0.721]], "relaxed_in": "r²SCAN+rVV10", "starting_structure": "a calculated one from the Alexandria database"}, "values": {"band_gap_eV": 3.95, "gap_type": "direct", "valence_top_at": "A", "conduction_bottom_at": "A", "least_direct_gap_eV": 3.95, "band_gap_with_spin_orbit_eV": 3.73, "least_direct_gap_with_spin_orbit_eV": 3.73}, "ground_state": {"method": "r²SCAN+rVV10", "program": "dft", "energy_above_hull_meV_per_atom": 103, "band_gap_eV": 3.36, "band_gap_with_spin_orbit_eV": 3.14, "magnetic_order": "none"}, "run_times": {"this_property": ["HSE06 single point with band energies, 2 runs (9 atoms, 3×3×3 k-mesh): 7 s (bands at 1 k-point) and 17 s (bands at 4 k-points) on 16 vCPUs (Intel Xeon).", "HSE06+SOC single point with band energies (9 atoms, 3×3×3 k-mesh, bands at 1 k-point): 68 s on 16 vCPUs (Intel Xeon).", "Together these used 25 vCPU-minutes."]}}